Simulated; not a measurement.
{"formula": "TiFeRh6", "space_group": "P4/mmm", "property": "band gap", "method": {"name": "HSE06, without phonons or spin–orbit coupling", "program": "dft", "known_error": "In our tests HSE06 closed several narrow gaps, of up to 0.3 eV, and an optical one of 0.75 eV. A zero can also be false where the real crystal has a lower symmetry."}, "notes": ["The remaining notes are on the crystal's structure and ground state.", "r²SCAN puts the magnetic metals Cr, Fe and Co too low in energy beside many of their compounds, so one that has been made can seem unstable, most of all where that element is among its competing phases.", "r²SCAN can give a metal moments that are too large, or that the real one lacks, and can choose the wrong order."], "structure": {"cell": {"a": 5.371, "c": 3.803}, "sites": [["Ti", "1a", 0, 0, 0], ["Fe", "1c", 0.5, 0.5, 0], ["Rh", "2f", 0, 0.5, 0], ["Rh", "4k", 0.2528, 0.2528, 0.5]], "relaxed_in": "r²SCAN", "starting_structure": "a calculated one from the Alexandria database"}, "values": {"band_gap_eV": 0.0}, "ground_state": {"method": "r²SCAN", "program": "dft", "energy_above_hull_meV_per_atom": 17, "band_gap_eV": 0.0, "magnetic_order": "antiferromagnetic"}, "run_times": {"this_property": ["HSE06 single point with band energies (16 atoms, 64 k-points, bands at 8 k-points, spin-polarised): 2.5 min on 16 vCPUs (AMD EPYC).", "HSE06 single point (16 atoms, 64 k-points, spin-polarised): 96 s on 16 vCPUs (AMD EPYC).", "Together these used 65 vCPU-minutes."]}}